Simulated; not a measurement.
{"series": "Wet etching of SiH₃–OH, with 3 further water molecules", "what_changes": "the etchant", "about": "These values are gathered from the members' own records, and the series may have further members that aren't given here. A pair of members is compared in the methods that have both. The methods disagree on it if two put it in opposite orders, each by more than any stated margin, and it's otherwise too close to tell if one is within that margin. Signs are counted likewise. A percentage is null where the mean size is within the margin. Agreement between methods doesn't show that they're right.", "quantities": [{"quantity": "the free-energy barrier at 25 °C, in kJ/mol, as the largest rise from the separate reactants, their complex or an intermediate", "methods_and_checks": ["Each cluster is a free molecule, whose name gives the bond that breaks after a dash, or as atoms 1 and 2 of its SMILES, and one step's rate isn't a film's etch rate. The functionals' values are def2-TZVPD single points by PySCF 2.15.1, in SMD water unless another continuum is named, on B3LYP-D4's structures, which a learned potential proposed, and with B3LYP-D4's vibrations. Any CCSD(T) is Psi4 1.11's DLPNO, with MP2's correction to the basis limit and ωB97M-V's solvation. The separate reactants are the cluster alone, and the etchant with its waters, each at 1 mol/L but for water, which is pure. Every method's barrier is along the path whose top is the lowest found by ωB97M-V, though it may start from a minimum beside that path, and every method's highest free energy is on that same path, which needn't be the lowest by the other methods. These calculations missed their check against measurements. ωB97M-V's barriers are 13 kJ/mol (17%) off on average for molecules in water, and order 49 of 53 clearly different pairs rightly, but its differences are about as far off as the measured ones are large. Against films' etch rates it's 27 kJ/mol (30%) off for Si, Ge and their compounds, and 44 (54%) too low for metals' oxides. It orders only 24 of 35 clear pairs of films rightly, and wrongly makes nitride faster than silica in dilute HF, and Ge slower than Si in H₂O₂.", {"for": ["OH⁻", "H₃O⁺ (hydrolysis)", "water, helped by H₃PO₄"], "about": "Water's own path also runs in such a bath, so a barrier above water's doesn't mean that this etchant slows the step."}, {"for": ["H₃O⁺ (hydrolysis)"], "about": "H₃O⁺ has to stay beside the bond, and one of its own few waters attacks, so its barrier is probably higher than in a bath. "}, {"for": ["HF with H₃O⁺"], "about": "The etchant's parts start together, and the cost of bringing them together from a dilute bath is left out."}], "members": [{"member": "water", "note": "Associative.", "ωB97M-V": 94.6, "PBE0-D3(BJ)": 85.6, "r²SCAN-D4": 79.4, "LC-ωPBE-D3(BJ)": 90.5, "CCSD(T)": 108.4, "ωB97M-V in C-PCM": 101.2}, {"member": "OH⁻", "note": "Associative.", "ωB97M-V": 50.4, "PBE0-D3(BJ)": 53.0, "r²SCAN-D4": 53.0, "LC-ωPBE-D3(BJ)": 50.6, "CCSD(T)": 55.4, "ωB97M-V in C-PCM": 51.8}, {"member": "H₃O⁺ (hydrolysis)", "note": "Associative.", "PBE0-D3(BJ)": 46.6, "r²SCAN-D4": 47.8, "LC-ωPBE-D3(BJ)": 49.0, "CCSD(T)": 48.4, "ωB97M-V in C-PCM": 41.3}, {"member": "HF", "note": "Associative.", "ωB97M-V": 55.7, "PBE0-D3(BJ)": 50.6, "r²SCAN-D4": 45.6, "LC-ωPBE-D3(BJ)": 54.1, "CCSD(T)": 66.2, "ωB97M-V in C-PCM": 61.9}, {"member": "F⁻", "note": "Associative. Its record lists a doubt.", "ωB97M-V": 82.6, "PBE0-D3(BJ)": 80.3, "r²SCAN-D4": 76.8, "LC-ωPBE-D3(BJ)": 87.5, "CCSD(T)": 82.6, "ωB97M-V in C-PCM": 86.2}, {"member": "HF with H₃O⁺", "note": "Associative. Its zero leaves out the coming together of HF and H₃O⁺ from a dilute bath, whose free energy is +21 kJ/mol by ωB97M-V at 1 mol/L, from three waters round each.", "ωB97M-V": 45.6, "PBE0-D3(BJ)": 45.6, "r²SCAN-D4": 44.3, "LC-ωPBE-D3(BJ)": 45.9, "CCSD(T)": 51.7, "ωB97M-V in C-PCM": 47.2}, {"member": "H₃PO₄", "note": "Associative.", "ωB97M-V": 60.1, "PBE0-D3(BJ)": 54.8, "r²SCAN-D4": 51.6, "LC-ωPBE-D3(BJ)": 58.0, "CCSD(T)": 72.9, "ωB97M-V in C-PCM": 63.7}, {"member": "water, helped by H₃PO₄", "note": "Associative.", "ωB97M-V": 57.1, "PBE0-D3(BJ)": 53.5, "r²SCAN-D4": 54.7, "LC-ωPBE-D3(BJ)": 54.0, "ωB97M-V in C-PCM": 59.1}]}, {"quantity": "the path's highest free energy above the separate reactants at 25 °C, in kJ/mol", "methods_and_checks": ["Each cluster is a free molecule, whose name gives the bond that breaks after a dash, or as atoms 1 and 2 of its SMILES, and one step's rate isn't a film's etch rate. The functionals' values are def2-TZVPD single points by PySCF 2.15.1, in SMD water unless another continuum is named, on B3LYP-D4's structures, which a learned potential proposed, and with B3LYP-D4's vibrations. Any CCSD(T) is Psi4 1.11's DLPNO, with MP2's correction to the basis limit and ωB97M-V's solvation. The separate reactants are the cluster alone, and the etchant with its waters, each at 1 mol/L but for water, which is pure. Every method's barrier is along the path whose top is the lowest found by ωB97M-V, though it may start from a minimum beside that path, and every method's highest free energy is on that same path, which needn't be the lowest by the other methods. These calculations missed their check against measurements. ωB97M-V's barriers are 13 kJ/mol (17%) off on average for molecules in water, and order 49 of 53 clearly different pairs rightly, but its differences are about as far off as the measured ones are large. Against films' etch rates it's 27 kJ/mol (30%) off for Si, Ge and their compounds, and 44 (54%) too low for metals' oxides. It orders only 24 of 35 clear pairs of films rightly, and wrongly makes nitride faster than silica in dilute HF, and Ge slower than Si in H₂O₂.", {"for": ["OH⁻", "H₃O⁺ (hydrolysis)", "water, helped by H₃PO₄"], "about": "Water's own path also runs in such a bath, so a barrier above water's doesn't mean that this etchant slows the step."}, {"for": ["H₃O⁺ (hydrolysis)"], "about": "H₃O⁺ has to stay beside the bond, and one of its own few waters attacks, so its barrier is probably higher than in a bath. "}, {"for": ["HF with H₃O⁺"], "about": "The etchant's parts start together, and the cost of bringing them together from a dilute bath is left out."}], "members": [{"member": "water", "ωB97M-V": 94.6, "PBE0-D3(BJ)": 85.6, "r²SCAN-D4": 79.4, "LC-ωPBE-D3(BJ)": 90.5, "CCSD(T)": 108.4, "ωB97M-V in C-PCM": 101.2}, {"member": "OH⁻", "ωB97M-V": 39.1, "PBE0-D3(BJ)": 41.2, "r²SCAN-D4": 36.0, "LC-ωPBE-D3(BJ)": 45.1, "CCSD(T)": 43.1, "ωB97M-V in C-PCM": 36.2}, {"member": "H₃O⁺ (hydrolysis)", "PBE0-D3(BJ)": 46.6, "r²SCAN-D4": 47.8, "LC-ωPBE-D3(BJ)": 49.0, "CCSD(T)": 48.4, "ωB97M-V in C-PCM": 41.3}, {"member": "HF", "ωB97M-V": 55.7, "PBE0-D3(BJ)": 50.6, "r²SCAN-D4": 45.6, "LC-ωPBE-D3(BJ)": 54.1, "CCSD(T)": 66.2, "ωB97M-V in C-PCM": 61.9}, {"member": "F⁻", "ωB97M-V": 82.6, "PBE0-D3(BJ)": 80.3, "r²SCAN-D4": 76.8, "LC-ωPBE-D3(BJ)": 87.5, "CCSD(T)": 82.6, "ωB97M-V in C-PCM": 86.2}, {"member": "HF with H₃O⁺", "ωB97M-V": 45.6, "PBE0-D3(BJ)": 45.6, "r²SCAN-D4": 44.3, "LC-ωPBE-D3(BJ)": 45.9, "CCSD(T)": 51.7, "ωB97M-V in C-PCM": 47.2}, {"member": "H₃PO₄", "ωB97M-V": 60.1, "PBE0-D3(BJ)": 54.8, "r²SCAN-D4": 51.6, "LC-ωPBE-D3(BJ)": 58.0, "CCSD(T)": 72.9, "ωB97M-V in C-PCM": 63.7}, {"member": "water, helped by H₃PO₄", "ωB97M-V": 57.1, "PBE0-D3(BJ)": 53.5, "r²SCAN-D4": 54.7, "LC-ωPBE-D3(BJ)": 54.0, "ωB97M-V in C-PCM": 59.1}]}, {"quantity": "the free energy of the whole reaction with the neutral reagent, between separate molecules with no explicit water at 25 °C, in kJ/mol", "methods_and_checks": ["Each cluster is a free molecule, whose name gives the bond that breaks after a dash, or as atoms 1 and 2 of its SMILES, and one step's rate isn't a film's etch rate. The functionals' values are def2-TZVPD single points by PySCF 2.15.1, in SMD water unless another continuum is named, on B3LYP-D4's structures, which a learned potential proposed, and with B3LYP-D4's vibrations. Any CCSD(T) is Psi4 1.11's DLPNO, with MP2's correction to the basis limit and ωB97M-V's solvation. The separate reactants are the cluster alone, and the etchant with its waters, each at 1 mol/L but for water, which is pure.", "Against eight measured equilibria, ωB97M-V's net reactions are 28 kJ/mol (109%) too favourable for the four in which HF replaces a borate's OH, and 6 (47%) off on average for the rest.", {"for": ["HF"], "about": "Against the NBS tables (Wagman et al., J. Phys. Chem. Ref. Data 11, Suppl. 2, 1982), ωB97M-V in SMD hydrates a lone HF 14 kJ/mol (43%) too weakly, and a water 4 kJ/mol (16%) too strongly, which by itself makes the side with HF too high."}], "members": [{"member": "HF", "ωB97M-V": -32.3, "PBE0-D3(BJ)": -30.3, "r²SCAN-D4": -33.2, "LC-ωPBE-D3(BJ)": -31.3, "CCSD(T)": -32.7, "ωB97M-V in C-PCM": -29.6}, {"member": "H₃PO₄", "ωB97M-V": 2.5, "PBE0-D3(BJ)": 2.3, "r²SCAN-D4": 4.7, "LC-ωPBE-D3(BJ)": 0.1, "CCSD(T)": -0.2, "ωB97M-V in C-PCM": 3.6}], "agreement": {"margin": 4.0, "all methods": {"on_each_member's_sign": {"agree": 1, "disagree": 0, "too_close_to_tell": 1}, "on_each_pair's_order": {"agree": 1, "disagree": 0}}, "PBE0-D3(BJ) against ωB97M-V": {"on_each_member's_sign": {"agree": 1, "disagree": 0, "too_close_to_tell": 1}, "on_each_pair's_order": {"agree": 1, "disagree": 0}, "mean_difference": 0.9, "mean_absolute_difference_as_percent_of_the_mean_size": 6.3, "mean_absolute_difference_in_changes_between_members_as_percent_of_their_mean_size": 6.3}, "r²SCAN-D4 against ωB97M-V": {"on_each_member's_sign": {"agree": 1, "disagree": 0, "too_close_to_tell": 1}, "on_each_pair's_order": {"agree": 1, "disagree": 0}, "mean_difference": 0.65, "mean_absolute_difference_as_percent_of_the_mean_size": 8.9, "mean_absolute_difference_in_changes_between_members_as_percent_of_their_mean_size": 8.9}, "LC-ωPBE-D3(BJ) against ωB97M-V": {"on_each_member's_sign": {"agree": 1, "disagree": 0, "too_close_to_tell": 1}, "on_each_pair's_order": {"agree": 1, "disagree": 0}, "mean_difference": -0.7, "mean_absolute_difference_as_percent_of_the_mean_size": 9.8, "mean_absolute_difference_in_changes_between_members_as_percent_of_their_mean_size": 9.8}, "CCSD(T) against ωB97M-V": {"on_each_member's_sign": {"agree": 1, "disagree": 0, "too_close_to_tell": 1}, "on_each_pair's_order": {"agree": 1, "disagree": 0}, "mean_difference": -1.55, "mean_absolute_difference_as_percent_of_the_mean_size": 8.9, "mean_absolute_difference_in_changes_between_members_as_percent_of_their_mean_size": 6.6}, "ωB97M-V in C-PCM against ωB97M-V": {"on_each_member's_sign": {"agree": 1, "disagree": 0, "too_close_to_tell": 1}, "on_each_pair's_order": {"agree": 1, "disagree": 0}, "mean_difference": 1.9, "mean_absolute_difference_as_percent_of_the_mean_size": 10.9, "mean_absolute_difference_in_changes_between_members_as_percent_of_their_mean_size": 4.6}}}]}